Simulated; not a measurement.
{"formula": "Ca2Al2SiO7", "space_group": "P-42_1m", "property": "elastic stiffness", "method": {"name": "r²SCAN, from the stresses under strains of about 1% with the atoms relaxed, at 0 K", "program": "dft", "known_error": "In our tests of r²SCAN on semiconductors and insulators without moments, the bulk modulus was typically 6% from the measured one (167 crystals), and the shear modulus 4%, mostly too high (57)."}, "notes": ["The constants are the independent ones, in Voigt's notation, with x along a and y in the plane of a and b.", "The first three moduli are a polycrystal's, as Hill's means of Reuss's and Voigt's bounds, and they give the sound speeds and the Debye temperature. The hydrostatic bulk modulus is a single crystal's, in the limit of zero pressure. The minimum conductivity is Cahill's estimate of what vibrations alone would carry in the same solid fully disordered, at high temperature, and isn't the crystal's.", "An elastically stable crystal can still have unstable vibrations.", "The remaining notes are on the crystal's structure and ground state.", "A real form can lie above another if it is made at high pressure or temperature. DFT can also misrank two forms, as r²SCAN puts rutile above anatase, and hcp Co above bcc.", "The gap in r²SCAN is typically 20 to 30% too narrow, by our tests."], "structure": {"cell": {"a": 7.605, "c": 5.121}, "sites": [["Ca", "4e", 0.1555, 0.6555, 0.4847], ["Al", "4e", 0.3556, 0.8556, 0.0262], ["Si", "2a", 0, 0, 0], ["O", "2c", 0, 0.5, 0.822], ["O", "4e", 0.3549, 0.8549, 0.6915], ["O", "8f", 0.0932, 0.151, 0.8213]], "relaxed_in": "r²SCAN", "starting_structure": "a calculated one from the Alexandria database"}, "values": {"bulk_modulus_GPa": 113, "shear_modulus_GPa": 58.5, "young_modulus_GPa": 150, "poisson_ratio": 0.28, "elastically_stable": true, "elastic_constants_GPa": {"C11": 220, "C12": 92.4, "C13": 58.9, "C33": 172, "C44": 43.0, "C66": 83.6}, "density_g_per_cm3": 3.07, "hydrostatic_bulk_modulus_GPa": 111, "bulk_modulus_bounds_GPa": [111, 115], "shear_modulus_bounds_GPa": [56.3, 60.7], "universal_anisotropy_index": 0.42, "bulk_over_shear_modulus": 1.93, "young_moduli_along_x_y_z_GPa": [174, 174, 150], "linear_compressibilities_along_x_y_z_per_TPa": [2.41, 2.41, 4.17], "longitudinal_sound_speed_km_per_s": 7.88, "transverse_sound_speed_km_per_s": 4.36, "mean_sound_speed_km_per_s": 4.86, "debye_temperature_K": 626, "minimum_lattice_thermal_conductivity_W_per_m_K": 1.7}, "measured": ["Measured on Ca2Al2SiO7 (alloy, P-421m): bulk modulus 106.1 GPa (synchrotron X-ray diffraction).", "Measured: density 3.04 g/cm³ (gehlenite, specific gravity).", "Measured: density 3.048 g/cm³ (gehlenite).", "Measured: density 3.04 g/cm³."], "ground_state": {"method": "r²SCAN", "program": "dft", "energy_above_hull_meV_per_atom": 23, "magnetic_order": "none"}, "notes_on_the_results": {"notes": ["The remaining notes are on the crystal's structure and ground state.", "The crystal lies 23 meV per atom above another structure of this formula, one from the Materials Project in space group P2_1."]}, "run_times": {"this_property": ["r²SCAN relaxation in a fixed cell for the elastic constants, 5 runs (24 atoms, 72 k-points): from 14 s (1 step) to 41 s (5 steps) on 16 vCPUs, summing to 2.5 min."]}}